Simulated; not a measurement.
{"formula": "Cs3AtCl2", "space_group": "P-3m1", "property": "refractive index and optical absorption", "method": {"name": "r²SCAN with spin–orbit coupling, by independent particles, with the shift that would give HSE06's gap without the coupling, and without excitons, local fields or phonons", "program": "dft", "known_error": "In our tests it missed 15 measured gaps of compounds of Tl, Pb or Bi by 0.4 eV on average, mostly too low, and eight refractive indices were 4% too high."}, "notes": ["Each transition is smeared by 0.1 eV, which limits how well an onset is placed.", "The onsets rest on HSE06's gap, which is too narrow in such halides, and leave out excitons, which lower a real edge and so take back part of that error. In our tests on five, that gap lay from 1.5 eV under the measured edge of absorption to 0.3 above it.", "The remaining notes are on the crystal's structure and ground state.", "Nearly all the compounds of At from which the hull is built are copies of like elements' compounds, so a missing competing phase is likelier than usual.", "Spin–orbit coupling, left out unless a result names it, is strong in At. In our r²SCAN tests it raised four astatides' formation energies by 0.2 eV per At atom, lowered KAtF₄'s by as much, and narrowed the astatides' gaps by up to 0.9 eV.", "The gap in r²SCAN+rVV10 is typically 20 to 30% too narrow, by our tests.", "With spin–orbit coupling a gap in r²SCAN+rVV10 is usually too narrow, so it needn't be nearer the real one than the gap without."], "structure": {"cell": {"a": 5.099, "c": 12.467}, "sites": [["Cs", "1a", 0, 0, 0], ["Cs", "2d", "1/3", "2/3", 0.2999], ["At", "1b", 0, 0, 0.5], ["Cl", "2d", "1/3", "2/3", 0.8503]], "relaxed_in": "r²SCAN+rVV10", "starting_structure": "a guess, made by putting other elements into another crystal's structure, with its cell estimated from like compounds, by learned potentials and a fit to DFT's volumes"}, "values": {"refractive_index_at_long_wavelengths": 1.69, "electronic_permittivity": 2.85, "refractive_index_at_589_nm": 1.73, "refractive_index_at_589_nm_by_polarisation": {"across c": 1.72, "along c": 1.74}, "birefringence_at_long_wavelengths": 0.012, "birefringence_at_589_nm": 0.014, "abbe_number": 24, "onset_of_direct_absorption_at_1_per_μm_eV": 3.73, "onset_above_band_gap_eV": 0.21, "onset_of_direct_absorption_at_10_per_μm_eV": 4.85, "direct_absorption_at_589_nm_per_μm": 0, "efficiency_of_an_ideal_solar_cell_0.5_μm_thick_by_direct_absorption_percent": 0.7}, "ground_state": {"method": "r²SCAN+rVV10", "program": "dft", "energy_above_hull_meV_per_atom": 51, "magnetic_order": "none"}, "notes_on_the_results": {"notes": ["Every transition is moved up by 0.41 eV, which without the coupling would make the least direct gap 4.31 eV, as in HSE06. The coupling narrows r²SCAN's least direct gap by 0.79 eV, to 3.11 eV, which the shift makes 3.51 eV. It narrows r²SCAN's band gap by 0.79 eV, and the same change turns the 4.31 eV in HSE06 into 3.51 eV.", "Some polarisation reaches 1 per μm at 3.61 eV, and at 4.01 eV all of them do, a spread of 0.40 eV. By axis, it is first reached at 3.61 eV across c and 4.01 eV along c.", "Up to 11 eV, the mean ε₂, smoothed by 0.1 eV, has peaks of 1.8 at 5.9 eV, 3.0 at 7.6 eV and 2.2 at 9.4 eV.", "Without the coupling, by the same functional and shift, absorption would reach 1 per μm at 4.39 eV, which is 0.08 eV above its band gap of 4.31 eV; the spread between polarisations would be 0.54 eV; the index at 589 nm would be 1.71; the Abbe number would be 29.1; a film's efficiency would be 0.0%."]}, "run_times": {"this_property": ["r²SCAN single point, 2 runs (6 atoms): 11 s (144 k-points) and 13 s (50 k-points) on 4 vCPUs (Intel Xeon).", "r²SCAN single point with band energies, 2 runs (6 atoms, 50 k-points): 4 s (bands at 3 k-points) and 15 s (bands at 51 k-points) on 4 vCPUs.", "HSE06 single point with band energies (6 atoms, 36 k-points, bands at 3 k-points): 20 s on 16 vCPUs (AMD EPYC).", "r²SCAN+SOC single point with band energies (6 atoms, 50 k-points, with a search for the band edges over many further k-points): 60 s on 16 vCPUs (Intel Xeon).", "r²SCAN+SOC single point with independent-particle optics (6 atoms, 72 k-points, 4,608-point k-mesh for the optics, 94 empty bands): 15 min on 16 vCPUs (AMD EPYC).", "r²SCAN single point with independent-particle optics (6 atoms, 72 k-points, 4,608-point k-mesh for the optics, 47 empty bands): 3.5 min on 16 vCPUs (Intel Xeon).", "r²SCAN single point with independent-particle optics (6 atoms, 72 k-points, 47 empty bands, k·p interpolation between the k-points): 9.2 min on 4 vCPUs (Intel Xeon).", "Together these used 5.9 vCPU-hours."]}}